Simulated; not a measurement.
{"formula": "RuP3O9", "space_group": "C2/c", "property": "effective masses", "method": {"name": "r²SCAN without spin–orbit coupling or phonons, as the bare bands' conductivity masses, averaged over each edge's carriers at 300 K", "program": "The DFT code and BoltzTraP2 26.3.1", "known_error": "We have no test on magnets or on bands as narrow as its electrons' and holes', whose masses depend strongly on the functional, and whose real carriers often hop as small polarons."}, "notes": ["A carrier's mass is the harmonic mean over directions.", "The distance to the next band is the least at one k-point, among the states within 0.1 eV of the edge.", "The moments are held in their order, which a real crystal may have lost at 300 K. Another order, even of nearly the same energy, can halve or double a heavy mass.", "Values are capped at 50 mₑ. A heavier mass is only rough, and the interpolation's noise can make it far too light.", "The remaining notes are on the crystal's structure and ground state.", "A real form can lie above another if it is made at high pressure or temperature. DFT can also misrank two forms, as r²SCAN puts rutile above anatase, and hcp Co above bcc.", "r²SCAN can choose the wrong magnetic order, or give one to a crystal that really has none."], "caution": "Some of these results are doubtful; see the notes after them.", "values": {"electron_mass_mₑ": "over 50", "electron_masses_by_direction_mₑ": {"at 6° from c": "over 50", "along b": "over 50", "at 6° from the normal to the bc plane": "over 50"}, "electron_density_of_states_mass_mₑ": 19, "effective_density_of_conduction_states_at_300_K_per_cm3": 2e+21, "distance_to_the_next_conduction_band_of_its_spin_eV": 0.0, "hole_mass_mₑ": 15, "hole_masses_by_direction_mₑ": {"along c": 8.9, "along b": 13, "normal to the bc plane": "over 50"}, "hole_density_of_states_mass_mₑ": 8.4, "effective_density_of_valence_states_at_300_K_per_cm3": 6.2e+20, "distance_to_the_next_valence_band_of_its_spin_eV": 0.0}, "structure": {"cell": {"a": 13.214, "b": 6.513, "c": 9.399, "beta": 126.77}, "sites": [["Ru", "4c", 0.25, 0.25, 0], ["P", "4e", 0, 0.4512, 0.25], ["P", "8f", 0.1141, 0.0947, 0.1809], ["O", "4a", 0, 0, 0], ["O", "8f", 0.0574, 0.3095, 0.1791], ["O", "8f", 0.0999, 0.4304, 0.9105], ["O", "8f", 0.1358, 0.0244, 0.8333], ["O", "8f", 0.2259, 0.1272, 0.1816]], "relaxed_in": "r²SCAN", "starting_structure": "a calculated one from the Materials Project"}, "ground_state": {"method": "r²SCAN", "program": "dft", "energy_above_hull_meV_per_atom": 16, "magnetic_order": "antiferromagnetic"}, "notes_on_the_results": {"notes": ["Electrons: 56 mₑ at 6° from c, 72 along b and 150 at 6° from the normal to the bc plane, with a harmonic mean of 78. Their density-of-states mass, with all bands and valleys, is 18.7 mₑ. At the edge's own wavevector, the next band of its spin lies 0.06 eV higher. Among the states within 0.1 eV of the edge, that vertical distance falls to zero.", "Holes: 8.94 mₑ along c, 13.2 along b and 96 normal to the bc plane, with a harmonic mean of 15.1. Their density-of-states mass, with all bands and valleys, is 8.44 mₑ. At the edge's own wavevector, the next band of its spin lies 0.13 eV lower. Among the states within 0.1 eV of the edge, that vertical distance falls to zero.", "The gap of these bands, 0.86 eV, is well under HSE06's, 2.56, so their edges may be other states than the real ones, or have other shapes.", "The magnetic cell is twice as large as the crystal's primitive cell. That folds the bands, so the next band can be the same one, brought from another wavevector.", "The remaining notes are on the crystal's structure and ground state.", "The crystal lies 16 meV per atom above another structure of this formula, one from the Materials Project in space group P-1.", "Without a U, the gap in r²SCAN of a compound with moments on an open d shell can be several times too narrow.", "The ground state leaves out spin–orbit coupling, which is strong on Ru, and can change or remove the moments, and with them the order and any gap."]}, "run_times": {"this_property": ["r²SCAN single point with band energies, 4 runs (52 atoms, 60 k-points, spin-polarised): from 55 s (bands at 28 k-points) to 3.8 min (bands at 320 k-points) on 16 vCPUs (AMD EPYC), summing to 9.2 min.", "BoltzTraP2, band interpolation and Boltzmann transport (52 atoms, 18 bands, 70 irreducible k-points): 4 s on 4 vCPUs (AMD EPYC).", "Together these used 2.5 vCPU-hours."]}}